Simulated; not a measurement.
{"formula": "Sr8MnFe7O24", "space_group": "Pm-3m", "property": "magnetic moments under pressure", "method": {"name": "r²SCAN+U (U = 1.7 eV on Mn and 2.5 eV on Fe), from cells of slightly less and more volume with the shape and atoms relaxed, at 0 K", "program": "dft", "known_error": "In our tests of r²SCAN on three strongly magnetic metals, the net moment's fall with pressure was within 12% of the measured one in two of them, but three times too small in YFe₂, and in 29 crystals whose d ln m/d ln V was 1 or more, another meta-GGA found no magnetic order in half, and typically differed by a factor of two in the rest."}, "notes": ["The remaining notes are on the crystal's structure and ground state.", "r²SCAN+U can choose the wrong magnetic order, or give one to a crystal that really has none."], "caution": "The crystal's structure or ground state is in some doubt; see the notes after the results.", "structure": {"cell": {"a": 7.692}, "sites": [["Sr", "8g", 0.2493, 0.2493, 0.2493], ["Mn", "1a", 0, 0, 0], ["Fe", "1b", 0.5, 0.5, 0.5], ["Fe", "3c", 0, 0.5, 0.5], ["Fe", "3d", 0.5, 0, 0], ["O", "6e", 0.2491, 0, 0], ["O", "6f", 0.2492, 0.5, 0.5], ["O", "12h", 0.2527, 0.5, 0]], "relaxed_in": "r²SCAN+U (U = 1.7 eV on Mn and 2.5 eV on Fe)", "starting_structure": "a calculated one from the Materials Project"}, "values": {"log_moment_slope_with_log_volume": 0.34, "hydrostatic_bulk_modulus_GPa": 163}, "ground_state": {"method": "r²SCAN+U", "program": "dft", "energy_above_hull_meV_per_atom": 5, "magnetic_order": "ferromagnetic"}, "notes_on_the_results": {"notes": ["With 2% less and more volume (steps of 0.02 in ln V), and the shape and atoms relaxed, in the same magnetic order, the pressure changes by +3.44 and −3.08 GPa, which is a bulk modulus of 163 GPa.", "The integral of the spin density's size, which is 0.84 μB per atom, changes by −0.60% when squeezed and by +0.75% when stretched, so d ln m/d ln V is 0.34. The net moment changes by −0.021 and +0.150 μB per formula unit.", "The remaining notes are on the crystal's structure and ground state.", "The Fe ions lie on a symmetry axis and, by a rough count from the net moment, may have their d level partly filled, and no run started from a Jahn–Teller distortion that alternates from ion to ion. So r²SCAN+U could have missed a gap that needs such a distortion, or an order of the orbitals or charges.", "The crystal comes out as a metal with its U, which suits insulators: a U favours moments, and an order of charges or orbitals that would open a gap can be missed."]}, "run_times": {"this_property": ["r²SCAN+U relaxation in a fixed cell, 3 runs (40 atoms, 256 k-points, spin-polarised, 4 steps): 97 s to 2.8 min each on 16 vCPUs (Intel Xeon), summing to 6.3 min."]}}